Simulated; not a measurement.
{"property": "capture of carriers at a defect's level", "host": "wurtzite GaN", "formula": "GaN", "space_group": "P6_3mc", "defect": "Pt on a site of Ga", "symbol": "Pt_Ga", "level": "(+2/+1)", "series": ["Capture at the levels of Pt_Ga in wurtzite GaN", "Capture at the (+2/+1) level of Pt_Ga in wurtzite GaN, alone and with a neighbouring defect", "Capture at the (+2/+1) level of defects on a site of Ga in wurtzite GaN", "Capture at the (+2/+1) level of Pt on a cation's site, in several hosts"], "method": "Every value is calculated by DFT, and not measured, in our plane-wave PAW DFT code. Each is under its method's name: the screened hybrid HSE06; DD-r²SCAN, which is r²SCAN with a share of 1/ε∞ = 0.184 of unscreened exact exchange; the middle-range hybrid HISS; or plain r²SCAN, whose gap is too narrow. The cell has 156 sites, on r²SCAN's lattice, with one mean-value k-point and smooth cutoffs centred on 480 eV (HSE06 and HISS) and 570 eV (DD-r²SCAN and r²SCAN). Each charge's start came from a search of many sites, shapes and spins in r²SCAN and HSE06. HSE06 relaxed those starts. To find two states that a downhill path joins, one charge's structure is then given the other charge and relaxed. Each method relaxed both states at those spins, and followed each along the line through the minima, with closed shells kept unpolarised. Lower electronic states were searched for at both minima's structures, and not at the other points. The points take a looser SCF tolerance than the default, which moved a test's energy by under 0.2 meV. Where the carrier leaves its orbital on the defect, the difference of the two curves is extended as a straight line. Levels have Kumagai and Oba's correction (Phys. Rev. B 89, 195205), and count from that method's own band edges. The ions beyond the cell are added, as a second vibration that a point charge displaces, to the relaxation energies, Huang–Rhys factors, light, barriers and cross-sections. Cross-sections follow Alkauskas, Yan and Van de Walle (Phys. Rev. B 90, 075202), on each method's anharmonic curves. All take HSE06's electron–phonon coupling with the bands within 26 meV of the edge, uncorrected for the cell's charge, and a point charge's Sommerfeld factor at HSE06's harmonic mean mass. That analysis is by our own code. There is no spin–orbit coupling, dispersion term, vibrational entropy or narrowing of the gap by vibrations.", "lab_check": {"result": "This kind missed most of the marks that were set before it was compared with measurements. Only its levels passed. The figures are HSE06's, mostly for Si, Ge and GaN, and no gate oxide or silicon nitride was checked.", "levels": "Passed in HSE06 and DD-r²SCAN, and missed in the other two. 55 of 57 were found, and missed by 0.13 eV on average (10% of the gap), and by up to 0.67. DD-r²SCAN's missed by 0.13, HISS's by 0.18 and r²SCAN's by 0.28. Differences within a host missed by 0.14 eV, which is 90% of their mean size, though those over 0.2 eV had the right sign in 93% of pairs. The only three in oxides (Ga₂O₃ and ZnO) were all about 0.4 eV too shallow (34 to 71% of their depth). HSE06's gaps of GaN and AlN are 8% too narrow, and the other hybrids' 5 to 16% too wide. Oxides' gaps may be further off.", "relaxation_energies": "Missed. 20 were too large by 0.17 eV on average (53% of the measured mean), as an offset and not a factor, and the other hybrids' were larger still. In GaN about 0.07 eV of that comes from how the measured ones are defined. Changes within a host were good to 28%, and those over 0.1 eV had the right sign in 96% of pairs. Ten phonon energies were 37% too low, largely as they leave out the ions beyond the cell.", "light": "Missed. All 16 energies were too low, by 0.45 eV on average (17%; DD-r²SCAN's missed by 12% and HISS's by 11%) and by up to 1.3 in ZnO, though changes over 0.2 eV within a host all had the right sign. Ten widths in GaN were within 11% on average, but their order was unreliable.", "cross_sections": "Missed badly. 30 of 44 got a value. The 16 that release under three times their relaxation energy were off by a median factor of 10, and by up to 10⁵. The other 14 were off by a median factor of about 6,000, and by up to 10¹⁰ or more, nearly all too low, as were all 7 at attractive centres.", "barriers": "Missed. The cross-sections' own had a value for only 11, which missed by 0.02 eV on average, or as much as their size. Of the 16 classical barriers on the curves, 8 were under 0.1 eV, and the rest were 0.12 to 2.3 eV. So a high barrier or a small cross-section here doesn't show that the real capture is slow."}, "known_error": "A random sample, of 69 levels of 25 defects, was repeated in HSE06 in a cell about twice as large, at one k-point. In gaps over 2 eV the levels moved by 0.3% of the gap on average, the relaxation energies by 1.5% of their mean and the barriers by 5% of theirs. In narrower gaps those were 1.3%, 7% and 27%, the last mostly in a few cases. Cross-sections typically moved under twofold, but at worst by over 10⁵ (in Ge). By the later, fuller set of those repeats, about one in nine distances between the minima, and one in seven Huang–Rhys factors, moved by 10% or more. Searching 26 crossings in all coordinates changed their barriers by about 20% of their mean, and lowered 5 by over 0.1 eV. In a small cell, VASP's HSE06 repeated 172 sums of the two relaxation energies to 0.3% of their mean in the wider gaps, and to 0.5% in the narrower. In one more it ended in another electronic state, and was 55% higher. A barrier that rests on an extended curve is rough. Searching 47 defects again, with three times the random moves, found a state that was over 0.1 eV lower at 5 of their 154 stable charges (3%), all in oxides.", "definitions": "Q is the mass-weighted distance along the straight line from the higher charge's minimum (x = 0) to the lower's (x = 1). A charge's relaxation energy is its energy at the other's structure above its own minimum. Its phonon energy is from the cell's curvature along Q about that minimum, and its Huang–Rhys factor counts the phonons in its relaxation. A barrier on the curves is the least classical energy at which the two states meet, with the carrier at its band's edge. Tunnelling or a crossing off the line can make a real activation energy far lower, and a repulsive centre's field adds to it. Marcus's is (released − λ)²/4λ, for the mean relaxation energy λ, where the two are within twofold. A capture is inverted if it releases more than the final charge's relaxation energy. Light's energies are vertical ones, between the level and that band's edge. They're given where they lie in the gap and both charges keep the carrier on the defect, and don't show that it glows. A width is at half height, for a Gaussian. It takes one vibration along the line for all those in the cell, and so is narrower than they would give wherever soft and stiff ones both take part. A cross-section is for direct capture by many phonons alone, into one final structure, and is the coefficient over √(3kT/m), with the density-of-states mass. It leaves out capture through excited or hydrogen-like states, other vibrations, Auger capture and light, so a real one can be far larger. The carrier is taken to be in its band, though many oxides trap holes by themselves. A host's atom between the sites, with an empty site beside it, has sometimes just swung aside by about 1 Å, with its bonds whole. A small v is a vacancy.", "band_gap_eV": {"HSE06": 3.21, "DD-r²SCAN": 3.69, "HISS": 4.06, "r²SCAN": 2.36}, "level_above_valence_band_eV": {"HSE06": 0.42, "DD-r²SCAN": 0.57, "HISS": 0.56, "r²SCAN": 0.08}, "distance_between_the_minima_u½Å": {"HSE06": 1.78, "DD-r²SCAN": 2.07, "HISS": 1.81, "r²SCAN": 2.07}, "longest_move_of_an_atom_Å": {"HSE06": 0.13, "DD-r²SCAN": 0.13, "HISS": 0.14, "r²SCAN": 0.12}, "part_of_each_relaxation_energy_from_ions_beyond_the_cell_eV": 0.14, "states": [{"charge": 2, "net_spin_μB": 1, "structure_in_HSE06": "One Pt lies on a 4-fold site of Ga, with 4 N at 1.96 to 1.99 Å.", "relaxation_energy_eV": {"HSE06": 0.5, "DD-r²SCAN": 0.5, "HISS": 0.57, "r²SCAN": 0.39}, "phonon_energy_meV": {"HSE06": 32, "DD-r²SCAN": 28, "HISS": 34, "r²SCAN": 23}, "Huang_Rhys_factor": {"HSE06": 13.0, "DD-r²SCAN": 14.0, "HISS": 14.0, "r²SCAN": 12.0}}, {"charge": 1, "net_spin_μB": 2, "structure_in_HSE06": "One Pt lies on a 4-fold site of Ga, with 4 N at 1.99 to 2.09 Å.", "relaxation_energy_eV": {"HSE06": 0.55, "DD-r²SCAN": 0.56, "HISS": 0.63, "r²SCAN": 0.45}, "phonon_energy_meV": {"HSE06": 33, "DD-r²SCAN": 30, "HISS": 36, "r²SCAN": 26}, "Huang_Rhys_factor": {"HSE06": 14.0, "DD-r²SCAN": 16.0, "HISS": 15.0, "r²SCAN": 13.0}}], "electron_capture": {"reaction": "Pt_Ga(+2) + e⁻ → Pt_Ga(+1)", "centre": "attractive", "energy_released_eV": {"HSE06": 2.8, "DD-r²SCAN": 3.12, "HISS": 3.5, "r²SCAN": 2.28}, "barrier_rests_on_an_extended_curve_in": "HSE06, DD-r²SCAN, HISS and r²SCAN", "barrier_on_the_curves_eV": {"HSE06": "over 2.5", "DD-r²SCAN": "over 2.5", "HISS": "over 2.5"}, "Marcus's_barrier_eV": {"HSE06": 2.46, "DD-r²SCAN": "over 2.5", "HISS": "over 2.5", "r²SCAN": 2.07}, "emitted_light_eV": {"HSE06": 2.25, "DD-r²SCAN": 2.56, "HISS": 2.87, "r²SCAN": 1.84}, "its_width_at_0_K_eV": {"HSE06": 0.37, "DD-r²SCAN": 0.36, "HISS": 0.4, "r²SCAN": 0.33}, "absorbed_light_that_frees_the_carrier_eV": {"DD-r²SCAN": 3.63}, "doubts_on_the_cross_section": "In HSE06 the capture releases over three times its relaxation energy, where one vibration gives far too little, and other routes usually take over. An attractive centre often captures much faster through its hydrogen-like states.", "direct_multiphonon_cross_section_at_300_K_cm²": {"HSE06": "under 1e-24", "DD-r²SCAN": "under 1e-24", "HISS": "under 1e-24", "r²SCAN": "under 1e-24"}, "in_HSE06": {"coupling_eV_per_u½Å": 0.023, "coupling_taken_at": "Pt_Ga(+1)", "Sommerfeld_factor_at_300_K": 15.0}}, "hole_capture": {"reaction": "Pt_Ga(+1) + h⁺ → Pt_Ga(+2)", "centre": "repulsive", "energy_released_eV": {"HSE06": 0.42, "DD-r²SCAN": 0.57, "HISS": 0.56, "r²SCAN": 0.08}, "barrier_on_the_curves_eV": {"HSE06": 0.0, "DD-r²SCAN": 0.0, "HISS": 0.0, "r²SCAN": 0.07}, "Marcus's_barrier_eV": {"HSE06": 0.01, "DD-r²SCAN": 0.0, "HISS": 0.0, "r²SCAN": 0.07}, "emitted_light_eV": {"DD-r²SCAN": 0.06}, "absorbed_light_that_frees_the_carrier_eV": {"HSE06": 0.97, "DD-r²SCAN": 1.13, "HISS": 1.19, "r²SCAN": 0.53}, "direct_multiphonon_cross_section_at_300_K_cm²": {"HSE06": 9.2e-17, "DD-r²SCAN": 1.6e-16, "HISS": 1.1e-16, "r²SCAN": 8.3e-18}, "its_range_among_the_hybrids_in_decades": 0.2, "in_HSE06": {"coupling_eV_per_u½Å": 0.04, "coupling_taken_at": "Pt_Ga(+2)", "Sommerfeld_factor_at_300_K": 0.0056, "coefficient_at_300_K_cm³_per_s": 9.3e-10, "cross_section_cm²": {"150 K": 2.3e-17, "450 K": 1.6e-16}, "its_activation_energy_near_300_K_eV": 0.04}}, "agreement_between_methods": {"the_level_lies": {"in the gap's lower half": "HSE06, DD-r²SCAN, HISS and r²SCAN"}, "the_lower_barrier_on_the_curves_is": {"the hole's": "HSE06, DD-r²SCAN, HISS and r²SCAN"}, "the_electron's_capture_is": {"inverted": "HSE06, DD-r²SCAN, HISS and r²SCAN"}, "the_hole's_capture_is": {"not inverted": "HSE06, HISS and r²SCAN", "inverted": "DD-r²SCAN"}, "range_of_λ_among_the_hybrids_as_percent_of_its_mean": 13}, "atoms_in_HSE06": {"orbital_that_takes_the_carrier": "By Löwdin's projections at x = 0.5 and one k-point, which can make like atoms differ, it has 35% on Pt1 (mostly d), 25% on N1 (mostly p), 11% on N3 (mostly p) and 9% on N4 (mostly p), and 3% on the half of the atoms that is furthest from the defect.", "bonds_and_near_distances_that_change_most_Å_from_+2_to_+1": ["N4–Pt1 1.985 → 2.086", "Ga1–N3 2.020 → 1.945", "N1–Ga3 2.018 → 1.945", "N1–Pt1 1.964 → 2.034", "N4–Ga2 2.013 → 1.946", "N3–Pt1 1.980 → 2.040"], "columns": "atom | place at x = 0, in Å from the defect's middle | move to x = 1, in Å | moments at x = 0 and 1, in μB | Bader charges likewise", "nearest_atoms": ["Pt1 | 0.00 0.00 0.00 | -0.04 -0.06 0.03 | 0.42 0.91 | 1.08 0.93", "N1 | -1.63 -0.95 -0.55 | -0.12 -0.05 0.00 | 0.05 0.22 | -1.28 -1.42", "N2 | -0.03 -0.01 1.98 | -0.02 -0.03 0.04 | 0.03 0.05 | -1.28 -1.32", "N3 | 1.59 -1.04 -0.55 | 0.08 0.04 -0.01 | 0.16 0.23 | -1.35 -1.42", "N4 | -0.09 1.91 -0.54 | 0.06 0.03 -0.03 | 0.18 0.27 | -1.36 -1.44", "Ga1 | 3.20 -0.01 0.11 | 0.01 0.01 -0.01 | 0.00 0.02 | 1.68 1.70", "Ga2 | 1.60 2.78 0.11 | -0.01 -0.01 -0.02 | 0.01 0.02 | 1.69 1.70", "Ga3 | -3.27 0.02 0.11 | -0.02 -0.02 -0.01 | 0.01 0.02 | 1.69 1.70"]}, "curves_in_HSE06": {"columns": "x | Q in u½Å | the cell's energy in eV above its own minimum, of Pt_Ga(+2) | of Pt_Ga(+1). Brackets mark a point that the curve leaves out, as one charge's electrons are changing their state there or before it, and a dash one that wasn't obtained.", "points": ["-2.47 | -4.41 | 2.607 | –", "-1.84 | -3.28 | 1.409 | –", "-1.23 | -2.19 | 0.611 | –", "-0.61 | -1.09 | 0.148 | (0.939)", "0.00 | 0.00 | 0.000 | 0.405", "0.25 | 0.45 | 0.023 | 0.234", "0.50 | 0.89 | 0.093 | 0.106", "0.75 | 1.34 | 0.205 | 0.027", "1.00 | 1.78 | 0.358 | 0.000", "1.57 | 2.81 | (0.792) | 0.141", "2.18 | 3.90 | – | 0.599", "2.81 | 5.02 | – | 1.397", "3.48 | 6.21 | – | 2.595"]}, "host_crystal": {"primitive_cell_Å": ["3.1839 0.0000 0.0000", "-1.5920 2.7574 0.0000", "0.0000 0.0000 5.1846"], "supercell_matrix": [[3, -1, 1], [-2, -3, 2], [1, -2, -2]], "nearest_image_Å": 12.6, "means_over_directions_in_r²SCAN": {"optical_permittivity": 5.43, "static_permittivity": 9.95, "mean_longitudinal_optical_phonon_meV": 91}, "masses_of_one_band_and_valley_in_HSE06": {"electron": {"density_of_states": 0.2, "harmonic_mean": 0.2}, "hole": {"density_of_states": 1.4, "harmonic_mean": 0.51}}}, "run_times": ["HSE06 relaxation and search for lower electronic states in our DFT code, 3 runs (156 atoms): 29 to 45 s each on one H200.", "HSE06 in our DFT code: both charges' relaxations, the points of both curves, and the searches for lower electronic states (156 atoms): 266 s on one H200.", "HSE06 relaxation of the perfect supercell, and band edges in the primitive cell, in our DFT code (156 atoms): 19 s on one H200.", "HSE06 electron–phonon couplings with the band edges in our DFT code (156 atoms): 165 s on one H200.", "DD-r²SCAN in our DFT code: both charges' relaxations, the points of both curves, and the searches for lower electronic states (156 atoms): 375 s on one H200.", "DD-r²SCAN relaxation of the perfect supercell, and band edges in the primitive cell, in our DFT code (156 atoms): 23 s on one H200.", "HISS in our DFT code: both charges' relaxations, the points of both curves, and the searches for lower electronic states (156 atoms): 345 s on one H200.", "HISS relaxation of the perfect supercell, and band edges in the primitive cell, in our DFT code (156 atoms): 28 s on one H200.", "r²SCAN in our DFT code: both charges' relaxations, the points of both curves, and the searches for lower electronic states (156 atoms): 1,132 s on 32 vCPUs (AMD EPYC).", "r²SCAN relaxation of the perfect supercell, and band edges in the primitive cell, in our DFT code (156 atoms): 24 s on 32 vCPUs (AMD EPYC)."]}